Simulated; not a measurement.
{"formula": "ScPSe3S", "space_group": "P-1", "property": "refractive index and optical absorption", "method": {"name": "r²SCAN+rVV10 by independent particles, moved to HSE06's gap, without excitons, local fields, phonons or spin–orbit coupling", "program": "dft", "known_error": "In our tests on 54 crystals with direct gaps over 1.2 eV, it missed the refractive index measured below the gap by 3% on average, while Abbe numbers were about a quarter too high, and absorption near the edge was often only half the measured."}, "notes": ["Local fields would lower the index and the absorption most for light polarised perpendicular to its layers. In our tests on four layered semiconductors, that index less the one within the layers was 0.2 to 0.6 too high, so a large birefringence may be half the real one, and a small one many times too small or of the wrong sign.", "The onsets share the error of HSE06's gap. In our tests on 150 semiconductors to which it gave 1 to 4 eV, HSE06 missed the measured gap by 0.3 eV on average, and was up to about 1 eV too narrow in ionic ones.", "The remaining notes are on the crystal's structure and ground state.", "The gap in r²SCAN+rVV10 is typically 20 to 30% too narrow, by our tests."], "caution": "Some of these results are doubtful; see the notes after them.", "structure": {"cell": {"a": 6.48, "b": 6.682, "c": 6.927, "alpha": 84.7, "beta": 88.02, "gamma": 80.59}, "sites": [["Sc", "2i", 0.2011, 0.1986, 0.0659], ["P", "2i", 0.3123, 0.7652, 0.8136], ["Se", "2i", 0.0771, 0.0421, 0.7405], ["Se", "2i", 0.4099, 0.2683, 0.373], ["Se", "2i", 0.4096, 0.7825, 0.1144], ["S", "2i", 0.1223, 0.5477, 0.8011]], "relaxed_in": "r²SCAN+rVV10", "starting_structure": "a calculated one from the Open Quantum Materials Database"}, "values": {"refractive_index_at_long_wavelengths": 2.6, "electronic_permittivity": 6.75, "refractive_index_at_589_nm": 2.87, "refractive_index_at_589_nm_by_polarisation": {"at 46° from c": 2.68, "at 41° from b": 2.8, "nearly perpendicular to the bc plane": 3.12}, "birefringence_at_long_wavelengths": 0.285, "birefringence_at_589_nm": 0.442, "abbe_number": null, "onset_of_direct_absorption_at_1_per_μm_eV": 2.18, "onset_above_band_gap_eV": 0.33, "onset_of_direct_absorption_at_10_per_μm_eV": 3.11, "direct_absorption_at_589_nm_per_μm": 0.4, "efficiency_of_an_ideal_solar_cell_0.5_μm_thick_by_direct_absorption_percent": 15.9}, "ground_state": {"method": "r²SCAN+rVV10", "program": "dft", "energy_above_hull_meV_per_atom": 8, "magnetic_order": "none"}, "notes_on_the_results": {"notes": ["Every transition is moved up by 0.58 eV, which makes the least direct gap 1.97 eV, as in HSE06. The band gap in HSE06 is 1.85 eV, and without phonons nothing is absorbed between the two.", "The transition across r²SCAN+rVV10's least direct gap, at Γ, is forbidden or nearly so: its Kane energy 2|p|²/m is under 0.01 eV. The first transition at that point whose mean Kane energy is 1 eV or more lies 2.21 eV higher.", "Some polarisation reaches 1 per μm at 2.10 eV, and at 2.55 eV all of them do, a spread of 0.44 eV. The first polarisation lies at 19° from a and the last at 26° from c, 85° apart.", "Up to 9 eV, the mean ε₂, smoothed by 0.1 eV, has a peak of 9.3 at 5.2 eV.", "Light of 589 nm lies above the direct gap, so the index there is the real part of a complex one, which we haven't tested and which can change fast with the wavelength. The mean index rises by 0.1858 from 656 to 486 nm, for an Abbe number of 10.1, which doesn't count, since the crystal absorbs at or near those wavelengths.", "Sunlight (AM1.5G) offers 18.3 mA/cm² above the band gap of 1.85 eV, of which a film 500 nm thick on a mirror, with no reflection at its front, absorbs 11.2 by direct transitions. With only the radiative loss of a perfect absorber with that gap, a film's efficiency would be 15.9%.", "The remaining notes are on the crystal's structure and ground state.", "Another structure of this formula, one from OQMD in space group P-1 too but with its atoms arranged differently, lies 7 meV per atom below the crystal."]}, "run_times": {"this_property": ["HSE06 single point with band energies (12 atoms, 60 k-points, bands at 6 k-points): 23 s on 32 vCPUs (AMD EPYC).", "r²SCAN+rVV10 single point with independent-particle optics (12 atoms, 60 k-points, 135 bands, k·p interpolation between the k-points): 27 s on 16 vCPUs (AMD EPYC).", "r²SCAN+rVV10 single point with independent-particle optics (12 atoms, 60 k-points, 1 k-point for the optics, 29 empty bands): 14 s on 16 vCPUs (AMD EPYC).", "Together these used 23 vCPU-minutes."]}}